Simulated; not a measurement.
{"formula": "CuScSe2", "space_group": "Pnma", "property": "Bader charges", "method": {"name": "r²SCAN, with Bader's analysis of the density", "program": "our DFT code", "known_error": "In our tests on over 100 crystals, our DFT code's and VASP's mean charges of an element differed by 0.01 e in the median, and by about 0.3 e at most, in perchlorates, where our DFT code's match a calculation with all the electrons."}, "notes": ["A Bader charge is not an oxidation state: in a salt it's usually smaller, and in an alloy it also counts how the atoms share the space.", "Our own script averages the atoms' charges, and gives any maximum of the density on a bond between two like atoms of a non-metal or metalloid to those atoms.", "The remaining notes are on the crystal's structure and ground state.", "r²SCAN puts Cu's and Ag's filled d levels too high, so such a compound's gap is typically 0.6 to 1.1 eV too narrow, and can close."], "values": {"mean_charges_e": {"Cu": 0.4, "Sc": 1.78, "Se": -1.09}, "mean_basin_volumes_Å3": {"Cu": 14.0, "Sc": 10.8, "Se": 29.1}}, "structure": {"cell": {"a": 13.348, "b": 3.917, "c": 6.36}, "sites": [["Cu", "4c", 0.0486, 0.25, 0.1192], ["Sc", "4c", 0.369, 0.25, 0.9808], ["Se", "4c", 0.045, 0.25, 0.7357], ["Se", "4c", 0.2131, 0.25, 0.2639]], "relaxed_in": "r²SCAN", "starting_structure": "a calculated one from the Alexandria database"}, "ground_state": {"method": "r²SCAN", "program": "our DFT code", "energy_above_hull_meV_per_atom": 10, "magnetic_order": "none"}, "notes_on_the_results": {"notes": ["The remaining notes are on the crystal's structure and ground state.", "The crystal lies 10 meV per atom above another structure of this formula, one from the Materials Project in space group C2/m."]}, "run_times": {"this_property": ["Our DFT code, r²SCAN single point with Bader charges (16 atoms, 112 k-points): 75 s on 4 vCPUs (Intel Xeon)."]}}